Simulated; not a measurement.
{"property": "how strain changes a hop's barrier", "host": "θ-Al2O3", "formula": "Al2O3", "defect": "an interstitial F", "symbol": "F_i", "method": "Plane-wave PAW DFT, in a supercell of 190 sites with one k-point away from Γ, Gaussian smearing of 0.01 eV and no symmetry, at 0 K and without vibrations, dispersion or spin–orbit coupling. The starts are the lowest form and the highest saddle of the lowest path for long-range travel that a search with elastic bands had found in r²SCAN, without strain and with an older build. r²SCAN relaxed the atoms to 0.005 eV/Å without strain, and to 0.01 at each strain of the series. The saddle, to twice those forces, came from a minimum-mode search that tested its curvature and order once but not its ends, and was mostly followed by relaxations across that mode and our own Newton steps along it. HSE06 and PBEsol each moved the atoms again, without strain. Each method has its own lattice and elastic constants, and its cutoff's middle is 570 eV in r²SCAN, 510 eV in HSE06 and 510 eV in PBEsol. Each relaxed cell was searched for lower electronic states. A strained one starts from the unstrained structure and magnetic order, so another form may come lower under strain. Dipoles come from the stress less the perfect supercell's, averaged over the defect's own symmetry. Charged formation energies have Kumagai and Oba's correction, with r²SCAN's static permittivity and its slope in the strain. Their dipoles take the band edge's own slope, in place of the program's estimated offset. A barrier is a plain difference of energies.", "known_error": "This kind missed its check against measurements. The main methods missed five measured migration volumes, all small, by 93% of their mean size on average. Only one was in a host with a gap, germanium, where r²SCAN has the right sign but over twice the size. No saddle's anisotropy was checked. A migration volume can depend on the supercell's size, mostly in oxides and Ge. In r²SCAN a larger supercell changed 13 of 77 migration volumes by over 10% and 0.5 Å³, with a median of 19% among those. Ten of them were among the 32 in oxides, and two among the five in Ge.", "definitions": "Strain and stress are positive in tension. The conventional cell's a lies along x and its b in the plane of x and y, and tensors are listed as xx, yy, zz, yz, xz and xy. The elastic dipole is minus the formation energy's slope in the strain, with the atoms' chemical potentials fixed. The relaxation volume is that energy's slope in the pressure, where 1 Å³ is 6.24 meV/GPa. It's the crystal's change of volume at a fixed number of sites. An atom's listed neighbours are only its nearest, and may leave out bonds that are over about a tenth longer. A charged defect's values depend on where its electrons go, and have the Fermi level tied to the valence band's top unless they name the conduction band. Where a strain splits either edge, dipoles and slopes take its mean. The barrier is the saddle's energy over the lowest form's, which needn't lie beside it, and leaves out the defect's formation. The migration dipole is the saddle's less the mean over the lowest form's orientations, and a positive migration volume means that pressure raises the barrier. Under biaxial strain the crystal is a film on the named plane with a free face, and under uniaxial stress a bar along the named direction with free sides, both by linear elasticity.", "notes": ["This charge needn't be the stable one at a given Fermi level.", "Without strain, one such path runs only along one line, or any equivalent one, and the search found none as low that spreads further."], "host_crystal": {"space_group": "C2/m", "a_b_c_Å": {"r²SCAN": [11.809, 2.91, 5.621], "HSE06": [11.802, 2.908, 5.615], "PBEsol": [11.814, 2.919, 5.635]}, "β_in_r²SCAN_degrees": 104.1, "volume_per_atom_Å3": {"r²SCAN": 9.37, "HSE06": 9.35, "PBEsol": 9.42}, "bulk_modulus_GPa": {"r²SCAN": 203, "HSE06": 203, "PBEsol": 190}, "elastic_constants_in_r²SCAN_GPa": {"C11": 298, "C12": 123, "C13": 147, "C15": -30, "C22": 428, "C23": 71, "C25": 16, "C33": 444, "C35": 17, "C44": 83, "C46": 23, "C55": 113, "C66": 133}, "band_gap_eV": {"r²SCAN": 5.57, "HSE06": 6.6, "PBEsol": 4.55}, "gap_under_pressure_meV_per_GPa": {"r²SCAN": 44.9, "HSE06": 45.4, "PBEsol": 44.9}}, "lowest_form": {"charge": -1, "net_spin_μB": 0, "structure_in_r²SCAN": {"point_group_within_0.1_Å": "m", "in_words": "One F lies between the sites, with 2 Al at 1.79 Å. One O has 3 Al at 1.74 to 1.86 Å, and lies 0.51 Å from a site of O, which in the perfect crystal has 3 neighbours at a mean 1.83 Å.", "nearest_atoms_Å": ["O -1.09 0.00 -0.02", "F 1.09 0.00 0.02", "Al -1.06 0.00 -1.76", "Al 2.17 1.37 0.43", "Al 2.17 -1.37 0.43", "Al -0.97 1.47 1.12", "Al -0.97 -1.47 1.12"]}, "Bader_charges_and_volumes_in_r²SCAN": "F -0.93 e and 9.3 Å³; O -1.70 e and 12.4 Å³; the perfect host's Al +2.59 e and 3.3 Å³; the perfect host's O -1.73 e and 13.4 Å³", "elastic_dipole_eV": {"r²SCAN": [13.5, 11.1, 13.3, 0.0, -4.7, 0.0], "HSE06": [13.2, 11.0, 13.2, 0.0, -4.8, 0.0], "PBEsol": [12.3, 11.0, 12.1, 0.0, -4.2, 0.0]}, "relaxation_volume_Å3": {"r²SCAN": 9.9, "HSE06": 9.8, "PBEsol": 9.8}, "relaxation_volume_with_the_Fermi_level_at_the_conduction_band_Å3": {"r²SCAN": 2.7, "HSE06": 2.5, "PBEsol": 2.6}}, "saddle": {"charge": -1, "net_spin_μB": 0, "structure_in_r²SCAN": {"point_group_within_0.1_Å": "-1", "in_words": "One F lies between the sites, with 2 Al at 1.92 to 1.93 Å and 2 O at 2.19 Å. One O has 3 Al at 1.79 to 1.88 Å, and lies 0.71 Å from a site of O, which in the perfect crystal has 3 neighbours at a mean 1.83 Å. The host's other largest moves are O by 0.70 Å.", "nearest_atoms_Å": ["O 0.94 0.41 -0.38", "F -0.94 -0.41 0.38", "Al 0.56 0.29 1.37", "Al 0.71 1.85 -1.44", "Al 0.66 -1.15 -1.41", "Al -2.44 -1.09 -0.61", "O -2.83 -1.21 1.13"]}, "Bader_charges_and_volumes_in_r²SCAN": "F -0.94 e and 10.6 Å³; O -1.71 e and 11.8 Å³", "elastic_dipole_eV": {"r²SCAN": [4.6, 15.4, 10.7, -0.9, -10.4, 2.0], "HSE06": [4.3, 15.2, 10.6, -0.9, -10.2, 1.8], "PBEsol": [4.4, 14.9, 9.4, -0.7, -8.9, 1.7]}, "relaxation_volume_Å3": {"r²SCAN": 7.2, "HSE06": 7.1, "PBEsol": 7.0}, "relaxation_volume_with_the_Fermi_level_at_the_conduction_band_Å3": {"r²SCAN": 0.1, "HSE06": -0.2, "PBEsol": -0.2}}, "hop": {"largest_moves_between_its_ends": "F by (1.0, -1.4, 1.4) Å", "barrier_eV": {"r²SCAN": 0.65, "HSE06": 0.63, "PBEsol": 0.52}, "migration_dipole_eV": {"r²SCAN": [-8.9, 4.3, -2.5, -0.9, -5.6, 2.0], "HSE06": [-8.9, 4.2, -2.5, -0.9, -5.4, 1.8], "PBEsol": [-7.9, 3.9, -2.6, -0.7, -4.6, 1.7]}, "migration_volume_Å3": {"r²SCAN": -2.6, "HSE06": -2.7, "PBEsol": -2.8}, "slopes_of_the_barrier": {"meV_per_%_of_biaxial_strain": {"(0 0 1)": {"r²SCAN": 45, "HSE06": 45, "PBEsol": 37}}, "meV_per_%_of_strain_under_uniaxial_stress": {"[1 0 0]": {"r²SCAN": 112, "HSE06": 111, "PBEsol": 97}}}, "classical_rates_with_an_assumed_prefactor_of_1e13_per_s": {"at_400_°C": {"log10_of_hops_per_s": {"r²SCAN": 8.1, "HSE06": 8.3, "PBEsol": 9.1}, "factor_at_1_GPa_of_pressure": {"r²SCAN": 1.3, "HSE06": 1.3, "PBEsol": 1.3}, "range_of_the_methods_in_decades": 1.0}}}, "agreement_of_the_methods": "Each of the defect's volumes and slopes has 3 methods. Of the 6 that aren't close to zero, they agree on every sign, and their range is a median 6% of the largest size.", "series_in_r²SCAN": {"hydrostatic_pressure": {"volume_change_%": [-1.5, 0.0, 1.5], "pressure_GPa": [3.14, 0.0, -2.97], "lowest_form": {"mean_distance_from_F_to_its_2_nearest_Al_Å": [1.791, 1.79, 1.791]}, "saddle": {"mean_distance_from_F_to_its_2_nearest_Al_Å": [1.915, 1.924, 1.934]}, "barrier_eV": [0.599, 0.649, 0.699]}, "biaxial_strain_on_(0 0 1)": {"strain_%": [-2.0, -1.0, 0.0, 1.0, 2.0], "stress_GPa": [-8.51, -4.3, 0.0, 4.27, 8.45], "volume_change_per_unit_strain": 1.5, "lowest_form": {"mean_distance_from_F_to_its_2_nearest_Al_Å": [1.783, 1.787, 1.79, 1.795, 1.802]}, "saddle": {"mean_distance_from_F_to_its_2_nearest_Al_Å": [1.882, 1.903, 1.924, 1.946, 1.968]}, "barrier_eV": [0.588, 0.61, 0.649, 0.698, 0.752]}, "uniaxial_stress_along_[1 0 0]": {"strain_%": [-1.0, 0.0, 1.0], "stress_GPa": [-2.09, 0.0, 2.14], "volume_change_per_unit_strain": 0.45, "lowest_form": {"mean_distance_from_F_to_its_2_nearest_Al_Å": [1.798, 1.79, 1.786]}, "saddle": {"mean_distance_from_F_to_its_2_nearest_Al_Å": [1.91, 1.924, 1.939]}, "barrier_eV": [0.538, 0.649, 0.76]}}, "run_times": ["r²SCAN relaxation and search for lower states of the perfect supercell, in the DFT code (190 atoms): 121 s on 8 vCPUs (AMD EPYC).", "r²SCAN relaxation and search for lower states, in the DFT code (191 atoms): 142 s on 8 vCPUs (AMD EPYC).", "r²SCAN relaxations and searches for lower states under strain of the perfect supercell, in the DFT code, 3 runs (190 atoms): 175 to 450 s each on 8 vCPUs (AMD EPYC).", "r²SCAN relaxations and searches for lower states under strain, in the DFT code (191 atoms): 1,159 s on 8 vCPUs (AMD EPYC).", "r²SCAN saddle search and search for lower states, in the DFT code (191 atoms): 551 s on 8 vCPUs (AMD EPYC).", "r²SCAN saddle searches and searches for lower states under strain, in the DFT code (191 atoms): 1,030 s on 8 vCPUs (AMD EPYC).", "HSE06 relaxation and search for lower states of the perfect supercell, in the DFT code (190 atoms): 25 s on one H200.", "HSE06 relaxation and search for lower states, in the DFT code (191 atoms): 36 s on one H200.", "HSE06 saddle search and search for lower states, in the DFT code (191 atoms): 24 s on one H200.", "PBEsol relaxation and search for lower states of the perfect supercell, in the DFT code (190 atoms): 55 s on 8 vCPUs (AMD EPYC).", "PBEsol relaxation and search for lower states, in the DFT code (191 atoms): 96 s on 8 vCPUs (AMD EPYC).", "PBEsol saddle search and search for lower states, in the DFT code (191 atoms): 92 s on 8 vCPUs (AMD EPYC)."]}